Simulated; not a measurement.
{"series": "The residual resistivity of TiSi2 (C54) with F on sites of Si", "what_changes": "their number", "about": "These values are gathered from the members' own records, and the series may have further members that aren't given here. A pair of members is compared in the methods that have both. The methods disagree on it if two put it in opposite orders, each by more than any stated margin, and it's otherwise too close to tell if one is within that margin. Signs are counted likewise. A percentage is null where the mean size is within the margin. Agreement between methods doesn't show that they're right.", "quantities": [{"quantity": "the residual resistivity, in µΩ·cm", "methods_and_checks": ["The Kubo–Greenwood formula on plane-wave DFT in VASP, with our own extrapolation from an added scattering rate η to none, in three random supercells of about 200 sites, with their atoms at rest after relaxations by a learned potential and then PBEsol. The cells' scatter leaves a value unsure by several per cent or more, in all the methods alike, so close members' order is unsure. We didn't calculate whether a crystal would hold so much disorder. We compared about 680 of our results with about 3 defects for each 100 sites, in PBEsol, with the dilute limit by another method and program, which they needn't match exactly. In hosts with ample carriers, about 530 defects with no spin gave a median of 0.99 times that limit, with four fifths between 0.78 and 1.22 times, and all between 0.3 and 2.5. Another 70 weak scatterers, whose limit is under 5 µΩ·cm, gave 0.8 to 2.3 times, and 34 that were run with spin 0.2 to 1.9. In semimetals and other hosts with few carriers, 46 gave 0.1 to 3.3 times. That leaves out the cases that we call unresolved and ten whose guests lay in another place, and no larger amount was compared. The functionals share these errors, so their spread is no bound on them. This method narrowly passed its lab check on crystals. r²SCAN (or PBEsol, for three with moments) was off by a factor of 1.32 on average, where our limit for passing is 1.35, against the measured residual resistivities of 21 crystals with 2 to 26% of vacancies or solutes. It gave 0.6 to 1.3 times the measured value, but 3.5 times for one nitride whose perfect crystal is unstable. It put in the right order all ten pairs that differ only in amount, and whose measured values differ by over 20%. None had interstitials or exchanged atoms, and none was of NiAl, TiN, Ru, Mo, Rh or Ir."], "members": [{"member": "2.9 for each 100 of all its sites, which is 4% of its Si sites", "r²SCAN": 82.6, "PBEsol": 80.4, "LDA": 80.6}, {"member": "6.2 for each 100 of all its sites, which is 9% of its Si sites", "note": "In the relaxation up to 11 of a cell's atoms on sites moved by over 0.6 Å, so many of its defects may have changed their form, and the name says only how they began.", "r²SCAN": 142.0, "PBEsol": 140.0, "LDA": 141.0}, {"member": "11.9 for each 100 of all its sites, which is 18% of its Si sites", "note": "In the relaxation up to 12% of a cell's atoms on sites moved by over 0.6 Å, so the lattice has partly rebuilt itself, and the name says only how it began.", "r²SCAN": 188.0, "PBEsol": 182.0, "LDA": 182.0}], "agreement": {"margin": 2.0, "all methods": {"on_each_member's_sign": {"agree": 3, "disagree": 0}, "on_each_pair's_order": {"agree": 3, "disagree": 0}}, "PBEsol against r²SCAN": {"on_each_member's_sign": {"agree": 3, "disagree": 0}, "on_each_pair's_order": {"agree": 3, "disagree": 0}, "mean_difference": -3.4, "mean_absolute_difference_as_percent_of_the_mean_size": 2.5, "mean_absolute_difference_in_changes_between_members_as_percent_of_their_mean_size": 3.8}, "LDA against r²SCAN": {"on_each_member's_sign": {"agree": 3, "disagree": 0}, "on_each_pair's_order": {"agree": 3, "disagree": 0}, "mean_difference": -3.0, "mean_absolute_difference_as_percent_of_the_mean_size": 2.2, "mean_absolute_difference_in_changes_between_members_as_percent_of_their_mean_size": 4.7}}}]}